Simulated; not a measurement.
{"formula": "PdGa", "space_group": "P2_13", "property": "the elastic constants, and the bulk, shear and Young's moduli, in a hybrid", "method": {"name": "small strains in a hybrid, starting from the crystal as relaxed in HSEsol", "program": "dft", "run_in": "HSEsol", "as_run": ["The DFT code strained the relaxed crystal in HSEsol. Its stresses are corrected for a coarse k-mesh by runs of r²SCAN. r²SCAN has next to no gap there, so that correction is rough."], "in_general": "The crystal is strained slightly along each independent direction, in the hybrid that relaxed it and its own magnetic order. Each cell's atoms are relaxed on a coarse k-mesh, and r²SCAN's change of stress on a fine one corrects for that, except in a magnetic or correlated insulator, or where a strain nearly closes r²SCAN's gap. The moduli are Hill's means at 0 K. The DFT code relaxes the crystal and each strained cell's atoms, and gives the stresses. Our own scripts combine them and fit the constants."}, "caution": "Some of these results are doubtful; see the notes after them.", "structure": {"cell": {"a": 4.861}, "sites": [["Pd", "4a", 0.3585, 0.3585, 0.3585], ["Ga", "4a", 0.6576, 0.6576, 0.6576]], "relaxed_in": "HSEsol", "starting_structure": "a measured one from the Crystallography Open Database"}, "values": {"bulk_modulus_in_GPa": 161, "shear_modulus_in_GPa": 63, "Young's_modulus_in_GPa": 167}, "notes_on_the_results": {"notes": ["The DFT code strained the relaxed crystal in HSEsol. Its stresses are corrected for a coarse k-mesh by runs of r²SCAN. r²SCAN has next to no gap there, so that correction is rough.", "Elastic constants in GPa (atoms relaxed under strains of about 2%): C₁₁ = 252, C₁₂ = 115, C₄₄ = 59.7.", "A polycrystal, by Hill's mean: bulk modulus 161 GPa, shear modulus 63.1 GPa, Young's modulus 167 GPa, Poisson's ratio 0.33.", "With 128 k-points on the coarse mesh in place of 125, the bulk and shear moduli are 161 and 65.2 GPa, and single strains' stiffnesses move by up to 5%.", "Held at the hybrid's lattice and not its own, and with its atoms relaxed, r²SCAN gives a bulk modulus of 173 GPa and a shear modulus of 62.3 GPa."], "on_the_method": {"caveats": ["With 128 k-points on the coarse mesh in place of 125, the bulk and shear moduli are 161 and 65.2 GPa, and single strains' stiffnesses move by up to 5%."]}}, "run_times": {"this_calculation": ["r²SCAN relaxation in a fixed cell for the elastic constants, 3 runs (8 atoms, 14×14×14 k-mesh, 4 steps): 73 s to 7.3 min each on 16 vCPUs (Intel Xeon), summing to 15 min.", "HSEsol relaxation in a fixed cell for the elastic constants, 2 runs (8 atoms, 5×5×5 k-mesh): 3.6 min (4 steps) and 4.2 min (5 steps) on 16 vCPUs (Intel Xeon).", "r²SCAN single point for the elastic constants, 4 runs (8 atoms): from 10 s (128 k-points) to 12 s (5×5×5 k-mesh) on 4 vCPUs (AMD EPYC), summing to 45 s.", "r²SCAN single point for the elastic constants, 2 runs (8 atoms, 14×14×14 k-mesh): 39 to 68 s each on 16 vCPUs.", "HSEsol single point for the elastic constants, 2 runs (8 atoms, 128 k-points): 46 s to 2.0 min each on 16 vCPUs.", "Together these used 7.4 vCPU-hours."]}}